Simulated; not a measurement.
{"formula": "Ba2HfTiS6", "space_group": "Fm-3m", "property": "lattice thermal conductivity", "of": {"temperature_K": 300}, "method": {"name": "harmonic phonons by finite displacements in r²SCAN", "program": "Our DFT code for the forces and phonopy 4.13 for the interpolation, with our own scripts for the force constants and sums", "known_error": "In our tests of r²SCAN, 11 of 136 crystals with a measured structure had an imaginary mode, and in 7 crystals whose lowest mode was at 20i to 73i cm⁻¹, VASP's lay within 9 cm⁻¹ of it."}, "notes": ["The values leave out spin–orbit coupling."], "caution": "Some of these results are doubtful; see the notes after them.", "values": {"conductivity_W_per_m_K": null}, "structure": {"cell": {"a": 9.811}, "sites": [["Ba", "8c", 0.25, 0.25, 0.25], ["Hf", "4a", 0, 0, 0], ["Ti", "4b", 0.5, 0.5, 0.5], ["S", "24e", 0.2545, 0, 0]], "relaxed_in": "r²SCAN", "starting_structure": "a calculated one from the Open Quantum Materials Database"}, "ground_state": {"method": "r²SCAN", "program": "our DFT code", "energy_above_hull_meV_per_atom": 45, "magnetic_order": "none"}, "notes_on_the_results": {"notes": ["No conductivity was calculated, since the Boltzmann equation needs every phonon to be real.", "There are imaginary modes at 2 of the 3 wavevectors that were calculated. The lowest calculated mode is 87i cm⁻¹ at Γ. It has 100% of its kinetic energy on S. S moves furthest. So the crystal would distort at 0 K, unless zero-point motion prevents it. Heat can make such a structure stable, which harmonic phonons can't show.", "The remaining notes are on the crystal's structure and ground state.", "In r²SCAN, a gap as narrow as this crystal's is often half the real one, or less."]}, "run_times": {"this_property": ["Our DFT code, r²SCAN single point (10 atoms, 6×6×6 k-mesh): 7 s on 4 vCPUs (AMD EPYC).", "Our DFT code, r²SCAN single point, 12 runs: from 17 s (10 atoms, 6×6×6 k-mesh) to 68 s (20 atoms, 108 k-points) on 16 vCPUs, summing to 7.0 min.", "Our DFT code, r²SCAN DFPT permittivity and Born charges with their ground state (10 atoms, 6×6×6 k-mesh, 16×16×16 k-mesh for the density and further k-points of its own for the field's response): 68 s on 16 vCPUs (Intel Xeon).", "phonopy, phonon spectrum and thermal properties from given force constants (10 atoms): 2 s on 4 vCPUs (AMD EPYC).", "phonopy, phonon density of states from given force constants (10 atoms): 2 s on 4 vCPUs (AMD EPYC).", "Together these used 2.2 vCPU-hours."]}}